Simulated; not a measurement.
{"formula": "CuHgSI", "space_group": "Pna2_1", "property": "refractive index and optical absorption", "method": {"name": "r²SCAN+rVV10 by independent particles, moved to HSE06's gap, without excitons, local fields, phonons or spin–orbit coupling", "program": "dft", "known_error": "In our tests on 54 crystals with direct gaps over 1.2 eV, it missed the refractive index measured below the gap by 3% on average, while Abbe numbers were about a quarter too high, and absorption near the edge was often only half the measured."}, "notes": ["If p, d or f levels of Hg and I form a band edge, spin–orbit coupling mixes them, which can brighten a weak or forbidden transition, though not one that parity forbids, and can shrink the spread between polarisations.", "The onsets share the error of HSE06's gap. In our tests on 80 compounds of Cu or Ag, HSE06 missed the measured gap by 0.35 eV on average, and was usually too narrow.", "The remaining notes are on the crystal's structure and ground state.", "r²SCAN binds monovalent Cu in halides too weakly against divalent Cu and the metal, by 0.3 to 0.5 eV for each Cu atom in our tests against measurement. So it makes the real CuCl, CuBr and CuI unstable, and halides with less Cu too stable.", "r²SCAN+rVV10 puts Cu's and Ag's filled d levels too high, so such a compound's gap is typically 0.6 to 1.1 eV too narrow, and can close."], "caution": "Some of these results are doubtful; see the notes after them.", "values": {"refractive_index_at_long_wavelengths": 2.62, "electronic_permittivity": 6.85, "refractive_index_at_589_nm": 2.99, "refractive_index_at_589_nm_by_polarisation": {"along a": 2.79, "along b": 2.99, "along c": 3.18}, "birefringence_at_long_wavelengths": 0.202, "birefringence_at_589_nm": 0.394, "abbe_number": null, "onset_of_direct_absorption_at_1_per_μm_eV": 1.87, "onset_above_band_gap_eV": 0.07, "onset_of_direct_absorption_at_10_per_μm_eV": 2.66, "direct_absorption_at_589_nm_per_μm": 3.5, "efficiency_of_an_ideal_solar_cell_0.5_μm_thick_by_direct_absorption_percent": 24.8}, "structure": {"cell": {"a": 7.086, "b": 8.372, "c": 6.96}, "sites": [["Cu", "4a", 0.0757, 0.1402, 0], ["Hg", "4a", 0.0266, 0.5386, 0.1155], ["S", "4a", 0.1187, 0.6598, 0.4136], ["I", "4a", 0.086, 0.1259, 0.3849]], "relaxed_in": "r²SCAN+rVV10", "starting_structure": "a measured one from the Crystallography Open Database"}, "ground_state": {"method": "r²SCAN+rVV10", "program": "dft", "energy_above_hull_meV_per_atom": 19, "magnetic_order": "none"}, "notes_on_the_results": {"notes": ["Every transition is moved up by 0.85 eV, which makes the least direct gap 1.80 eV, as in HSE06. That is also its band gap.", "The transition across r²SCAN+rVV10's least direct gap, at Γ, is weak: its Kane energy 2|p|²/m is 0.96 eV, as a mean over polarisations (2.9 along a, 0.00 along b and 0.00 along c). The first transition at that point whose mean Kane energy is 1 eV or more lies 0.08 eV higher.", "Some polarisation reaches 1 per μm at 1.81 eV, and at 2.13 eV all of them do, a spread of 0.32 eV. By axis, it is first reached at 1.81 eV along a, 1.88 eV along b and 2.13 eV along c.", "Up to 9 eV, the mean ε₂, smoothed, has peaks of 7.5 at 3.5 eV, 8.0 at 5.3 eV and 8.5 at 6.6 eV.", "Light of 589 nm lies above the direct gap, so the index there is the real part of a complex one, which we haven't tested and which can change fast with the wavelength. The mean index rises by 0.1225 from 656 to 486 nm, for an Abbe number of 16.3, which doesn't count, since the crystal absorbs at or near those wavelengths.", "Sunlight (AM1.5G) offers 19.7 mA/cm² above the band gap of 1.80 eV, of which a film 500 nm thick on a mirror, with no reflection at its front, absorbs 18.0. With only the radiative loss of a perfect absorber with that gap, a film's efficiency would be 24.8%.", "Spin–orbit coupling, which is left out, narrows the least direct gap by 0.06 eV, and may move the onsets by as much."]}, "run_times": {"this_property": ["HSE06 single point with band energies (16 atoms, 54 k-points, bands at 5 k-points): 69 s on 32 vCPUs (AMD EPYC).", "r²SCAN+rVV10 single point with independent-particle optics, 2 runs (16 atoms, 96 k-points): 38 s (1 k-point for the optics, 25 empty bands) and 9.1 min (75 empty bands) on 16 vCPUs (AMD EPYC).", "Together these used 3.2 vCPU-hours."]}}